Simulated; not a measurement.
{"formula": "Sm3Cu4Ge4", "space_group": "Immm", "property": "optical response and colour of a metal", "method": {"name": "r²SCAN", "program": "our DFT code", "known_error": "In our tests on 21 metals, its reflectance near 633 nm missed the measured one by 4 percentage points in the median, but by 19 to 28 in copper, TiN and AuAl₂, and in an earlier test by 38 in VN."}, "notes": ["The spectrum is that of independent particles, without local fields or spin–orbit coupling. The free electrons' damping isn't calculated, but taken as 0.1 eV. The transitions between bands are smeared by 0.1 eV, and their lifetimes, which would smooth peaks and dips, are left out.", "A reflectance is a flat surface's at normal incidence, and the colour is that of its mirror reflection in daylight. They and ε are means over polarisations. The film is free-standing and has that mean ε, and the sunlight is AM1.5G. The sphere is far smaller than the wavelength, and a value for a range is a mean over photon energy. The dip is the lowest clear local minimum from 390 to 750 nm, and its place is only rough.", "r²SCAN puts the filled d bands of Cu too high, so any transitions from them begin too low, in a true metal by some tenths of an eV. The 4f electrons of Sm are held in the core, so every transition from or to them is missing.", "The lowest plasmon is taken as the first energy at which ε₁ rises through zero with an ε₂ under 2, or under 5 if that zero is sharp. The strongest peak of energy loss can lie far higher. Over 8 eV ε₁ often grazes zero, so the plasmon can be many eV wide, and another zero could have counted. Its energy hasn't been tested against measurement.", "The remaining notes are on the crystal's structure and ground state.", "Sm is calculated as trivalent, with its 4f electrons held in the core, so their moment and levels are left out. Its PAW file is pslibrary's, regenerated with an added f projector that was set by agreement with VASP."], "values": {"unscreened_plasma_energy_of_free_electrons_eV": 3.13, "least_unscreened_plasma_energy_over_polarisations_eV": 2.5, "polarisation_of_plasmon_and_onset": "along a", "lowest_plasmon_eV": 15.38, "interband_onset_eV": null, "reflectance_percent": {"450 nm": 48, "550 nm": 45, "633 nm": 47, "650 nm": 48}, "permittivity_at_633_nm": {"ε1": 5.3, "ε2": 17}, "dip_in_reflectance": {"wavelength_nm": 580, "reflectance_percent": 44}, "interband_ε2": {"0.5 eV": 32, "0.75 eV": 20, "1 eV": 15, "1.25 eV": 14, "1.5 eV": 24, "2 eV": 16, "3 eV": 17, "5 eV": 9.3}, "colour_CIELAB": {"L*": 73, "a*": 2, "b*": -2, "C*": 3}, "sunlight_absorbed_by_an_opaque_piece_percent": 51, "daylight_through_a_10_nm_film_percent": 27, "width_of_hyperbolic_range_eV": 0.0, "absorption_of_a_small_sphere_in_water_um2_per_um3": {"400 to 700 nm": 12, "700 to 1350 nm": 4.9}, "mean_interband_ε2_from_800_to_2500_nm": 19}, "structure": {"cell": {"a": 4.255, "b": 6.663, "c": 14.108}, "sites": [["Sm", "2a", 0, 0, 0], ["Sm", "4j", 0.5, 0, 0.3673], ["Cu", "8l", 0, 0.3139, 0.3334], ["Ge", "4h", 0, 0.1886, 0.5], ["Ge", "4i", 0, 0, 0.2162]], "relaxed_in": "r²SCAN", "starting_structure": "a calculated one from the Materials Project"}, "ground_state": {"method": "r²SCAN", "program": "our DFT code", "energy_above_hull_meV_per_atom": 0, "magnetic_order_without_4f_moments": "none"}, "notes_on_the_results": {"notes": ["The free electrons' plasma energy is 3.13 eV (3.8 along a, 3.0 along b and 2.5 along c). The plasmon is given for light polarised along a, where the crystal conducts best. That polarisation's ε₁ first rises through zero at 0.98 eV, but with an ε₂ of 16 that is too damped to count as a plasmon. The lowest zero that is sharp, or has little loss, is the plasmon at 15.38 eV.", "Up to 8 eV, the mean ε₂ of the transitions between bands has a local peak of 24 at 1.6 eV. For light polarised along a, the ε₂ of the transitions between bands is already over 1 at 0.3 eV, the lowest energy that is looked at, so no onset is given. A clear window, in which it stays under 1 just above the plasmon, is looked for only where the plasmon lies under 5 eV.", "The absorption of a small sphere of it in water has no strong, clear peak between 0.5 and 5 eV, but rises to 56 μm² per μm³ by 5 eV. The sphere's plasmon needs ε₁ near −3.5 and a small ε₂.", "From 3.49 eV to 3.91 eV, ε₁ is negative for one polarisation and positive for another, and that is the widest of several such stretches. But to count as hyperbolic it has to be larger in size than ε₂ in both, and no such range is 0.05 eV wide. Within that stretch it comes nearest at 3.64 eV, where ε is 0.06 + 16i along a, −2.6 + 16i along b and 2.4 + 15i along c."]}, "run_times": {"this_property": ["Our DFT code, r²SCAN single point with independent-particle optics (11 atoms, 320 k-points, 74 empty bands): 42 min on 4 vCPUs (AMD EPYC)."]}}